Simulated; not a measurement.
{"formula": "LaNiZn3", "space_group": "Cmcm", "property": "orbital make-up of the electronic states", "method": {"name": "r²SCAN, with Löwdin's projections of the states", "program": "our DFT code", "known_error": "In our tests on 61 crystals, our DFT code and VASP agreed within 0.05 eV on a centre and 1 point on a share nine times in ten, but another choice of orbitals often changes a share by 10 to 60% of itself, and typically moves a centre by 0.1 eV, or by 0.3 for an early metal's d and 0.7 for a metal's p."}, "notes": ["Our DFT code projects the states on free atoms' orbitals, made orthogonal by Löwdin's method, and our own script averages over energy, so counts and shares are approximate.", "A shell's centre is the mean energy of the middle 80% of its filled states, over all its element's atoms, and its marks are the means around their 10% and 90% points. Its count includes its share of the bonds, so a formally empty shell has one too.", "In our tests against measurement (in arXiv:1505.05245 and arXiv:2007.11150), r²SCAN put the d states of Zn and Cd 1.6 to 3.2 eV too high.", "Energies are from the Fermi level, and states are counted down to −12 eV, or −17 for La 5d and Zn 3d. A shell may have gaps between its marks, so its centre is a mean and needn't be a level. Weight in a distant band can pull a mark far out, and the centre too.", "Densities of states are of both spins, and are converged to about 5%, except beside narrow peaks and in dips. Those at the Fermi level are averaged over about 0.1 eV, so beside a steep edge they take in its tail.", "The d shell of La is wide enough to take in part of the neighbours' states, so its weight in the filled states and at the Fermi level can be too high.", "The f shell of La is empty in the free atom, so its count is mixed in from other states, and its weight in the filled states and at the Fermi level depends much on the projection."], "caution": "Some of these results are doubtful; see the notes after them.", "values": {"filled_shells": {"La 5d": {"electrons_per_atom": 2.8, "centre_eV": -2.18, "lower_mark_eV": -6.0, "upper_mark_eV": -0.3}, "La 4f": {"electrons_per_atom": 0.2, "centre_eV": -1.45, "lower_mark_eV": -4.6, "upper_mark_eV": -0.2}, "Ni 3d": {"electrons_per_atom": 9.0, "centre_eV": -1.69, "lower_mark_eV": -2.5, "upper_mark_eV": -1.0}, "Zn 3d": {"electrons_per_atom": 10.0, "centre_eV": -7.42, "lower_mark_eV": -7.9, "upper_mark_eV": -7.0}}, "states_at_the_fermi_level_per_eV_per_atom": 0.56, "mean_states_per_eV_per_atom_in_ranges_from_the_fermi_level": {"−1.5 to 0 eV": 0.77, "−0.3 to 0 eV": 0.57, "0 to 0.3 eV": 0.53, "0 to 1.5 eV": 0.53}, "shares_at_the_fermi_level_percent": {"La 5d": 36, "Ni 3d": 18, "La 4f": 4, "Zn 3d": 1, "the rest": 41}, "states_at_the_fermi_level_per_eV_per_atom_of_its_element": {"La 5d": 1.01, "La 4f": 0.11, "Ni 3d": 0.51, "Zn 3d": 0.009}}, "structure": {"cell": {"a": 6.527, "b": 10.015, "c": 5.554}, "sites": [["La", "4c", 0, 0.2404, 0.25], ["Ni", "4c", 0, 0.6453, 0.25], ["Zn", "4c", 0, 0.8886, 0.25], ["Zn", "8e", 0.2861, 0, 0]], "relaxed_in": "r²SCAN", "starting_structure": "a calculated one from the Alexandria database"}, "ground_state": {"method": "r²SCAN", "program": "our DFT code", "energy_above_hull_meV_per_atom": 50, "magnetic_order": "none"}, "notes_on_the_results": {"notes": ["Within 1.5 eV of the Fermi level the density of states, per eV and atom and averaged over about 0.1 eV, is highest (1.85) at the lower end of that range. Within 1.5 eV of the Fermi level it is lowest (0.41) at the upper end of that range.", "The rest of the states lies in shells that aren't named, such as most elements' outer s, or in no orbital, as between the atoms. At the Fermi level it is so large that the named shells are a poor description. Most metals' empty p shells aren't projected on, so their neighbours' counts and shares take in part of that weight."]}, "run_times": {"this_property": ["Our DFT code, r²SCAN single point with density of states (10 atoms, 7×7×7 k-mesh, 12×12×12 k-mesh for the density of states): 30 s on 16 vCPUs (AMD EPYC)."]}}